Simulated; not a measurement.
{"formula": "ZnSiAs2", "space_group": "I-42d", "property": "point defect", "of": {"defect": "Li on Zn's site"}, "method": {"name": "DD-RSH-CAM supercell at one k-point, with the atoms held where r²SCAN left them after a search in PBEsol, and corrected for its size", "program": "VASP 6.6.1, with our DFT code for the band gap and the permittivities, and pydefect 0.10.1 for the correction", "known_error": "Four deep acceptors' levels were 0.4 to 1.2 eV deeper than measured."}, "notes": ["Charges from +1 to −1 were calculated, in a supercell of 48 atoms whose images lie 10.4 Å apart. There, at one mean-value k-point, away from Γ, VASP relaxed six defect structures with PBEsol, and then, with r²SCAN, the best at each charge that the defect held. A relaxation stops, often at its first step in the second functional, once it is predicted to gain under 4 meV more in the first or 8 meV in the second, and that gain is counted. One that runs out of steps may have up to 50 meV left. The size correction (after Kumagai and Oba) uses a static permittivity of 12.6.", "Only the nearest neighbours are listed, so longer bonds may be left out.", "A shallow level's depth isn't the hybrid's own, since the model takes its mass and permittivity from the study in r²SCAN.", "The remaining notes are on the crystal's structure and ground state.", "The gap in r²SCAN is typically 20 to 30% too narrow, by our tests."], "caution": "Some of these results are doubtful; see the notes after them.", "structure": {"cell": {"a": 5.606, "c": 10.926}, "sites": [["Zn", "4a", 0, 0, 0], ["Si", "4b", 0, 0, 0.5], ["As", "8d", 0.2628, 0.25, 0.125]], "relaxed_in": "r²SCAN", "starting_structure": "a calculated one from the Materials Project"}, "values": {"host_band_gap_eV": 1.77, "stable_charges": [0, -1], "transition_levels": [{"charges": "0/-1", "above_valence_band_eV": 0.03, "below_conduction_band_eV": 1.74, "kind": "shallow acceptor"}]}, "ground_state": {"method": "r²SCAN", "program": "our DFT code", "energy_above_hull_meV_per_atom": 0, "magnetic_order": "none"}, "notes_on_the_results": {"notes": ["VASP then ran DD-RSH-CAM on two of the defect's structures and on the perfect cell, with the atoms held. Those are the states that were stable in r²SCAN or might become so, and the hybrid hasn't tested any other charge. The valence-band top is the perfect cell's highest level, moved by r²SCAN's step from its k-point to the true top, and the gap of 1.8 eV is DD-RSH-CAM's by our DFT code. DD-RSH-CAM's share of exact exchange falls from 100% at short range to 9% at long range, which is the inverse of the crystal's electronic permittivity, and is half way between at 0.4 Å.", "As the Fermi level rises through the gap, the defect's charge goes from 0 to −1. (0/−1) is shallow: no deeper state of its hole was found, and a hydrogen-like model with a calculated band mass of 0.35 free-electron masses binds it by roughly 0.03 eV. No positive state was found to be stable in the gap.", "Counting from the valence-band top, the study from r²SCAN's energies, in HSE06's gap of 1.8 eV, has (0/−1) shallow, about 0.03 eV from the valence-band top by a hydrogen-like model.", "At a charge of −1, it has 4 As at 2.44 Å, where Zn had 4 As at 2.45 Å.", "In DD-RSH-CAM some of the charge is in a band at a charge of 0, so that state is left out.", "These further numbers aren't settled. A state at a charge of 0 isn't counted, since some of the charge is in a band. If it is counted, then by DD-RSH-CAM's own states, at 0 and −1, (0/−1) lies 0.06 eV above the valence-band top. The energy of so spread a hole depends on the cell. At its one k-point, the perfect crystal's highest filled level lies 0.29 eV below the valence-band top, and the hole gains up to 0.17 eV by exchange with itself."]}, "run_times": {"this_property": ["Our DFT code, r²SCAN DFPT permittivity and Born charges with their ground state (8 atoms, 147 k-points, 9×9×9 k-mesh for the density and further k-points of its own for the field's response): 24 s on 16 vCPUs (AMD EPYC).", "Our DFT code, RPA@r²SCAN dielectric matrix at one q-point with its ground state (8 atoms, 4 k-points, 716 empty bands, 150 eV screening cutoff): 11 s on 16 vCPUs (Intel Xeon).", "Our DFT code, DD-RSH-CAM single point (8 atoms, 5×5×5 k-mesh): 43 s on 16 vCPUs (Intel Xeon).", "Our DFT code, DD-RSH-CAM's screened stand-in single point with band energies (8 atoms, 5×5×5 k-mesh, bands at 3 k-points): 54 s on 16 vCPUs (AMD EPYC).", "Our DFT code, r²SCAN single point (8 atoms, 75 k-points): 4 s on 4 vCPUs (AMD EPYC).", "Our DFT code, HSE06 single point with band energies (8 atoms, 5×5×5 k-mesh, bands at 3 k-points): 44 s on 16 vCPUs (AMD EPYC).", "Our DFT code, r²SCAN single point with band energies (8 atoms, 5×5×5 k-mesh, bands at 4 k-points): 4 s on 4 vCPUs (AMD EPYC).", "Our DFT code, r²SCAN DFPT Γ-point phonons, permittivity and Born charges with their ground state (8 atoms, 147 k-points, 9×9×9 k-mesh for the density and further k-points of its own for the field's response): 49 s on 16 vCPUs (AMD EPYC).", "pydefect, finite-size charge corrections, 6 runs: 1 to 2 s each on 4 vCPUs (AMD EPYC), summing to 10 s.", "Its runs, timed or not, include those on the perfect crystal, and the semilocal search for the defect's structures."]}}